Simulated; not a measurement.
{"formula": "LaCuGe", "space_group": "P-6m2", "property": "relaxed structure and formation energy", "method": {"name": "r²SCAN", "program": "dft", "known_error": "On alloys and other crystals with few anions or none in our tests, it missed measured formation enthalpies by 0.05 eV per atom and volumes by 1.5% on average. Its competing phases and elements may have used any of our builds. Put on one zero, their energies agreed within 0.13 meV per atom in nine of ten, but about one magnetic run in fifty ended in another state."}, "notes": ["A learned potential took the relaxation's first steps, and DFT finished it. No distortion of lower symmetry was looked for, except any that an order of spins or orbitals brings, so the crystal may be unstable against one.", "The hull is built from a list of measured and predicted phases of these elements, in the same method. Most of those were relaxed by a learned potential and then loosely by DFT, which in a few left the potential's cell as it was.", "In our tests the cohesive energies of 22 transition metals missed by 0.4 eV per atom on average, and a compound carries its elements' errors in proportion.", "The states at the Fermi level are averaged over about 0.1 eV.", "The formation energy is relative to double hcp La, fcc Cu and diamond Ge.", "The relaxed crystal is itself among the listed phases, one from the Materials Project."], "caution": "Some of these results are doubtful; see the notes after them.", "structure": {"cell": {"a": 4.239, "c": 4.249}, "sites": [["La", "1a", 0, 0, 0], ["Cu", "1d", "1/3", "2/3", 0.5], ["Ge", "1f", "2/3", "1/3", 0.5]], "relaxed_in": "r²SCAN", "before_relaxation": {"source": "a calculated one from the Materials Project", "space_group": "P-6m2", "cell": {"a": 4.237, "c": 4.257}, "sites": [["La", "1a", 0, 0, 0], ["Cu", "1d", "1/3", "2/3", 0.5], ["Ge", "1f", "2/3", "1/3", 0.5]]}}, "values": {"formation_energy_eV_per_atom": -0.72, "energy_above_hull_meV_per_atom": 23, "cohesive_energy_eV_per_atom": 4.62, "band_gap_eV": 0.0, "states_at_fermi_level_per_eV_per_atom": 0.45, "unenhanced_sommerfeld_coefficient_mJ_per_K2_per_mol_of_atoms": 1.06, "density_g_per_cm3": 6.91, "volume_Å3_per_atom": 22.04, "magnetic_order": "none", "dimensions_of_bonding": 3, "is_polar": false, "nearest_neighbours_Å": {"Cu–Ge": 2.45, "La–Cu": 3.24}, "neighbours": {"La": "6 Cu at 3.24 Å and 6 Ge at 3.24 Å", "Cu": "3 Ge at 2.45 Å and 6 La at 3.24 Å", "Ge": "3 Cu at 2.45 Å and 6 La at 3.24 Å"}, "lowest_mixture_of_other_formulas": [{"formula": "La3Cu4Ge4", "space_group": "Immm", "share_of_atoms": 0.57, "formation_energy_eV_per_atom": -0.681, "structure_is_from": "OQMD"}, {"formula": "La4Ge3", "space_group": "I-43d", "share_of_atoms": 0.294, "formation_energy_eV_per_atom": -0.974, "structure_is_by_analogy": true}, {"formula": "LaCu13", "space_group": "Fm-3c", "share_of_atoms": 0.136, "formation_energy_eV_per_atom": -0.077, "structure_is_from": "the Materials Project"}], "energy_above_that_mixture_meV_per_atom": -35}, "notes_on_the_results": {"notes": ["The crystal lies 23 meV per atom above another structure of this formula, one built by analogy with a form of CeCuGe, in space group P6_3/mmc. That structure has a formation energy of −0.743 eV per atom and 22.0 Å³ per atom, and is listed with 6 atoms in its primitive cell. On its own mesh of k-points, that structure's gap is zero in r²SCAN.", "No lower state came from starting with parallel or opposed spins."]}, "run_times": {"relaxation_and_ground_state": ["The learned potential PET-MAD, first guess at the structure, which DFT may not use (3 atoms): 13 s on 4 vCPUs (AMD EPYC).", "r²SCAN single point, 10 runs: from 6 s (3 atoms, 648 k-points, light settings) to 31 s (6 atoms, 400 k-points, spin-polarised, light settings) on 4 vCPUs (AMD EPYC), summing to 2.1 min.", "r²SCAN relaxation (3 atoms, 9×9×9 k-mesh, 4 steps): 10 s on 4 vCPUs (AMD EPYC).", "r²SCAN relaxation (3 atoms, 16×16×16 k-mesh, 4 steps): 10 s on 16 vCPUs (AMD EPYC).", "r²SCAN single point with band energies (3 atoms, 9×9×9 k-mesh, bands at 278 k-points): 10 s on 4 vCPUs (AMD EPYC).", "Together these used 13 vCPU-minutes."]}}